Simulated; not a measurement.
{"formula": "Mg11Pd4Au9", "space_group": "Cmmm", "property": "plasma frequency and Fermi velocity", "method": {"name": "r²SCAN", "program": "The DFT code and BoltzTraP2 26.3.1", "known_error": "In our tests on 28 metals, its plasma frequencies missed the measured ones by 13% in the median and were mostly too high, most of all in the magnets Fe and FeSn, at 1.7 and 2.6 times the measured."}, "notes": ["The sums over the Fermi surface are at 300 K, without spin–orbit coupling. The plasma frequency is Drude's, unscreened. All electrons are taken to have one mean free path λ, which isn't calculated. Correlations that make electrons heavier are left out."], "caution": "Some of these results are doubtful; see the notes after them.", "structure": {"cell": {"a": 13.529, "b": 19.173, "c": 3.17}, "sites": [["Mg", "2a", 0, 0, 0], ["Mg", "4g", 0.2352, 0, 0], ["Mg", "4i", 0, 0.1807, 0], ["Mg", "4i", 0, 0.3742, 0], ["Mg", "8p", 0.2355, 0.1725, 0], ["Pd", "8q", 0.1621, 0.4159, 0.5], ["Au", "2c", 0.5, 0, 0.5], ["Au", "8q", 0.113, 0.2704, 0.5], ["Au", "8q", 0.1144, 0.0895, 0.5]], "relaxed_in": "r²SCAN", "starting_structure": "a calculated one from the Alexandria database"}, "values": {"plasma_frequency_eV": 5.53, "rms_fermi_velocity_1e5_m_per_s": 8.28, "resistivity_times_mean_free_path_1e-16_ohm_m2": 14.2, "lowest_plasma_frequency_eV": 5.12, "highest_plasma_frequency_eV": 6.24, "resistivity_times_mean_free_path_along_best_axis_1e-16_ohm_m2": 11.1, "resistivity_times_mean_free_path_along_worst_axis_1e-16_ohm_m2": 17.0}, "ground_state": {"method": "r²SCAN", "program": "dft", "energy_above_hull_meV_per_atom": 43, "magnetic_order": "none"}, "notes_on_the_results": {"notes": ["The plasma frequency is 6.24 eV along c, 5.16 along a and 5.12 along b, with a root mean square of 5.53. On their own k-mesh, these sums have 0.29 states per eV and atom at the Fermi level.", "The resistivity times λ is 11.1 × 10⁻¹⁶ Ω m² along c, 16.2 along b and 17.0 along a, with a harmonic mean of 14.2.", "A check of the slopes at some points suggests that the interpolation makes the plasma frequency about 4% too low."]}, "run_times": {"this_property": ["r²SCAN single point with band energies, 47 runs (24 atoms, 108 k-points): from 32 s (bands at 508 k-points) to 3.1 min (bands at 549 k-points) on 16 vCPUs, summing to 71 min.", "BoltzTraP2, band interpolation and Boltzmann transport, 5 runs (24 atoms): from 7 s (11 bands, 42 irreducible k-points) to 31 s (11 bands, 1,695 irreducible k-points) on 4 vCPUs (AMD EPYC), summing to 68 s.", "BoltzTraP2, band interpolation and Boltzmann transport, 2 runs (24 atoms, 11 bands): 66 s (4,576 irreducible k-points) and 11 min (12,630 irreducible k-points) on 32 vCPUs.", "Together these used 26 vCPU-hours."]}}